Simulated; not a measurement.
{"formula": "Rb2CoCl4", "space_group": "Pnma", "property": "surface energy and band edges", "of": {"face": "(1 0 1)", "termination": "Cl, with Cl at 1.36 Å and RbCo at 1.95 Å beneath it as cut"}, "method": {"name": "r²SCAN+U+rVV10 (U = 2.3 eV on Co) on a slab", "program": "dft"}, "notes": ["The cut isn't flat, but goes round some atoms.", "The cut breaks 14.5 Rb–Cl (3.26 to 3.71 Å) bonds per nm², for the two new faces together.", "In the slab's middle, the orbitals that have a U started from the crystal's own filling. Near its faces they went on from a thinner slab's, which had started from that too. The free atoms were slightly shaken. The outer ions' other fillings weren't searched, and one may lie lower.", "The slab is bare and stoichiometric. A learned potential (PET-OMat) chose its cut and starting positions, from which r²SCAN+U+rVV10 relaxed it, with its middle held.", "The remaining notes are on the crystal's structure and ground state.", "In our tests on five chlorides and bromides, the gap in r²SCAN with a U was up to 1.5 eV too narrow.", "r²SCAN+U+rVV10 can choose the wrong magnetic order, or give one to a crystal that really has none."], "caution": "Some of these results are doubtful; see the notes after them.", "values": {"surface_energy_J_per_m2": null, "ionisation_energy_eV": null, "electron_affinity_eV": null}, "structure": {"cell": {"a": 9.249, "b": 7.089, "c": 12.511}, "sites": [["Rb", "4c", 0.019, 0.25, 0.1742], ["Rb", "4c", 0.3724, 0.25, 0.9132], ["Co", "4c", 0.2747, 0.25, 0.5755], ["Cl", "4c", 0.1839, 0.25, 0.4068], ["Cl", "4c", 0.5186, 0.25, 0.5914], ["Cl", "8d", 0.1767, -0.0064, 0.6539]], "relaxed_in": "r²SCAN+U+rVV10 (U = 2.3 eV on Co)", "starting_structure": "a measured one from the Crystallography Open Database", "slab": {"atoms": 84, "thickness_A": 22.3, "surface_cell": {"a": 7.09, "b": 15.56, "gamma": 90.0}}}, "ground_state": {"method": "r²SCAN+U+rVV10", "program": "dft", "energy_above_hull_meV_per_atom": 1, "magnetic_order": "ferrimagnetic", "kind_of_order_is_decided_in_this_method": false}, "notes_on_the_results": {"notes": ["The slab, or the cell that it's set against, may not have kept the crystal's state of spins and orbitals. More than 3.5 Å below the face, neighbouring atoms move 1.6 Å against each other as the slab relaxes, so it may no longer be a piece of this crystal. So its figures are unreliable, and none is given as a value.", "The remaining notes are on the crystal's structure and ground state.", "An atom of Co has a shortest bond of 2.26 Å, against 2.08 in the starting structure.", "The magnetic order is undecided, since the lowest states are too close to rank with confidence.", "The gap depends on the order: in r²SCAN+U+rVV10 and on the same k-points, another state, with opposed spins and no net moment, has a gap that is 0.07 eV wider."], "on_the_method": {"known_error": "None applies, since it gives no value."}}, "run_times": {"this_property": ["The learned potential PET-OMat, first guess at the structure, which DFT may not use (28 atoms): 8 s on 4 vCPUs (Intel Xeon).", "The learned potential PET-OMat, screening and relaxations of candidate slabs, 4 runs: from 2.4 min (at most 96 atoms, 1 face) to 7.5 min (at most 96 atoms, 13 faces) on 16 vCPUs, summing to 16 min.", "r²SCAN+U+rVV10 relaxation in a fixed cell, 10 runs (spin-polarised): from 47 s (28 atoms, 18 k-points, 4 steps) to 5.6 min (84 atoms, 6 k-points, cell with vacuum, 9 steps) on 16 vCPUs, summing to 24 min.", "r²SCAN+U+rVV10 single point, 12 runs (spin-polarised): from 16 s (28 atoms, 4 k-points, cell with vacuum) to 2.8 min (56 atoms, 6 k-points, cell with vacuum) on 16 vCPUs, summing to 17 min.", "r²SCAN+U+rVV10 single point with band energies, 5 runs (spin-polarised): from 12 s (28 atoms, 8 k-points, bands at 1 k-point) to 12 min (84 atoms, 6 k-points, bands at 17 k-points, cell with vacuum) on 16 vCPUs, summing to 21 min.", "HSE06 single point with band energies (28 atoms, 8 k-points, bands at 1 k-point, spin-polarised): 66 s on 32 vCPUs (Intel Xeon).", "HSE06 single point (28 atoms, 4 k-points, spin-polarised, cell with vacuum): 12 min on 16 vCPUs (AMD EPYC).", "HSE06 single point (56 atoms, 2 k-points, spin-polarised, cell with vacuum): 39 min on 32 vCPUs (Intel Xeon).", "Together these used 45 vCPU-hours.", "These runs were for 4 cuts of its faces together."]}}